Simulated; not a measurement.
{"formula": "Er2CdS4", "space_group": "Fd-3m", "property": "the gap in a hybrid made for molecules, with unscreened exchange at long range", "method": {"name": "a long-range corrected hybrid, starting from the crystal as relaxed in r²SCAN", "program": "dft", "settings": {"hybrid": "LC-wPBE"}, "run_in": "LC-ωPBE", "as_run": ["The DFT code calculated the crystal as relaxed in r²SCAN, with no atom moved, in LC-ωPBE, which has no exact exchange at short range and 100% at long range, on PBE."], "in_general": "CAM-B3LYP (Yanai et al., 2004) and LC-ωPBE (Vydrov and Scuseria, 2006) lack a crystal's screening. Spin–orbit coupling and zero-point motion are left out. Allowing for those, in our tests CAM-B3LYP's gaps were 1 to 3 eV too wide in semiconductors and main-group oxides, and LC-ωPBE's 4 to 5, reaching 5 and 7 with partly filled d shells. CAM-B3LYP was within about 1 eV in alkali halides and alkaline-earth fluorides. The DFT code gives the levels and the moments. Our own scripts find the band edges, taking levels between the k-mesh's points from a like hybrid of shorter range.", "caveats": ["The 4f electrons of Er are held in the core, so these bands lack their levels, some of which may really lie inside a gap.", "Our PAW files hold the 4f electrons of Er in the core, as those of a trivalent ion, so its 4f moments and levels are left out unless a method treats that shell by name."]}, "notes": ["The DFT code calculated the crystal as relaxed in r²SCAN, with no atom moved, in LC-ωPBE, which has no exact exchange at short range and 100% at long range, on PBE.", "The 4f electrons of Er are held in the core, so these bands lack their levels, some of which may really lie inside a gap."], "values": {"band_gap_by_LC-ωPBE_in_eV": 6.96}, "structure": {"origin_choice": 2, "cell": {"a": 11.155}, "sites": [["Er", "16c", 0, 0, 0], ["Cd", "8b", 0.375, 0.375, 0.375], ["S", "32e", 0.2425, 0.2425, 0.2425]], "relaxed_in": "r²SCAN", "starting_structure": "a measured one from the Crystallography Open Database"}, "notes_on_the_results": {"notes": ["Band gap (LC-ωPBE): 6.96 eV, direct, at Γ. r²SCAN's own gap is 1.58 eV, and direct."]}, "run_times": {"this_calculation": ["LC-ωPBE single point (14 atoms, 3×3×3 k-mesh): 2.5 min on 16 vCPUs (Intel Xeon).", "The DFT code, double-range-separated hybrid single point with band energies (14 atoms, 3×3×3 k-mesh, bands at 1 k-point): 26 s on 16 vCPUs (AMD EPYC).", "Together these used 47 vCPU-minutes."]}}